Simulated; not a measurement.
{"formula": "Hf3Zn2In", "space_group": "P4/mmm", "property": "relaxed structure and formation energy", "method": {"name": "r²SCAN", "program": "dft", "known_error": "On alloys and other crystals with few anions or none in our tests, it missed measured formation enthalpies by 0.05 eV per atom and volumes by 1.5% on average. Its competing phases and elements may have used any of our builds. Put on one zero, their energies agreed within 0.13 meV per atom in nine of ten, but about one magnetic run in fifty ended in another state."}, "notes": ["A learned potential took the relaxation's first steps, and DFT finished it. No distortion of lower symmetry was looked for, except any that an order of spins or orbitals brings, so the crystal may be unstable against one.", "The values with spin–orbit coupling rest on a further run, with no atom moved. All the others leave it out.", "The hull is built from a list of measured and predicted phases of these elements, in the same method. Most of those were relaxed by a learned potential and then loosely by DFT, which in a few left the potential's cell as it was.", "In our tests the cohesive energies of 22 transition metals missed by 0.4 eV per atom on average, and a compound carries its elements' errors in proportion.", "The states at the Fermi level are averaged over about 0.1 eV.", "A label such as Hf1 counts that element's sites, in the structure's order.", "The formation energy is relative to hcp Hf, hcp Zn and tetragonal In.", "Our list of phases has no other structure of this formula, so none was compared."], "values": {"formation_energy_eV_per_atom": -0.208, "energy_above_hull_meV_per_atom": 53, "cohesive_energy_eV_per_atom": 4.28, "band_gap_eV": 0.0, "states_at_fermi_level_per_eV_per_atom": 0.75, "unenhanced_sommerfeld_coefficient_mJ_per_K2_per_mol_of_atoms": 1.77, "density_g_per_cm3": 11.43, "volume_Å3_per_atom": 18.92, "magnetic_order": "none", "formation_energy_with_spin_orbit_eV_per_atom": -0.208, "band_gap_with_spin_orbit_eV": 0.0, "states_at_fermi_level_with_spin_orbit_per_eV_per_atom": 0.75, "dimensions_of_bonding": 3, "is_polar": false, "nearest_neighbours_Å": {"Hf–Zn": 2.85, "In–In": 3.05}, "neighbours": {"Hf1": "8 Zn at 2.88 Å and 4 Hf at 3.05 Å [cuboctahedron]", "Hf2": "4 Zn at 2.85 Å, 4 Hf at 3.05 Å and 4 In at 3.17 Å [cuboctahedron]", "Zn": "8 Hf (4 at 2.85 and 4 at 2.88 Å) and 4 Zn at 3.05 Å [cuboctahedron]", "In": "4 In at 3.05 Å and 8 Hf at 3.17 Å [cuboctahedron]"}, "lowest_mixture_of_other_formulas": [{"formula": "Hf2Zn2In", "space_group": "Cmmm", "share_of_atoms": 0.625, "formation_energy_eV_per_atom": -0.293, "structure_is_from": "OQMD"}, {"formula": "Hf2Zn", "space_group": "I4/mmm", "share_of_atoms": 0.25, "formation_energy_eV_per_atom": -0.202, "structure_is_from": "the Materials Project"}, {"formula": "Hf2In", "space_group": "I4/mmm", "share_of_atoms": 0.125, "formation_energy_eV_per_atom": -0.22, "structure_is_by_analogy": true}], "energy_above_that_mixture_meV_per_atom": 53}, "structure": {"cell": {"a": 3.048, "c": 12.219}, "sites": [["Hf", "1a", 0, 0, 0], ["Hf", "2g", 0, 0, 0.3096], ["Zn", "2h", 0.5, 0.5, 0.1569], ["In", "1d", 0.5, 0.5, 0.5]], "relaxed_in": "r²SCAN", "before_relaxation": {"source": "a calculated one from the Alexandria database", "space_group": "P4/mmm", "cell": {"a": 3.044, "c": 12.498}, "sites": [["Hf", "1a", 0, 0, 0], ["Hf", "2g", 0, 0, 0.3105], ["Zn", "2h", 0.5, 0.5, 0.1571], ["In", "1d", 0.5, 0.5, 0.5]]}}, "notes_on_the_results": {"notes": ["No lower state came from starting with parallel or opposed spins."]}, "run_times": {"relaxation_and_ground_state": ["The learned potential PET-MAD, first guess at the structure, which DFT may not use (6 atoms): 11 s on 4 vCPUs (AMD EPYC).", "r²SCAN single point, 10 runs: from 10 s (6 atoms, 256 k-points, light settings) to 73 s (12 atoms, 128 k-points, spin-polarised, light settings) on 4 vCPUs (Intel Xeon), summing to 5.0 min.", "r²SCAN relaxation (6 atoms, 324 k-points, 6 steps): 27 s on 4 vCPUs (Intel Xeon).", "r²SCAN single point with band energies (6 atoms, 392 k-points, bands at 196 k-points): 30 s on 4 vCPUs (Intel Xeon).", "r²SCAN single point with density of states (6 atoms, 200 k-points, 1,600-point k-mesh for the density of states): 17 s on 4 vCPUs (Intel Xeon).", "r²SCAN+SOC single point with density of states (6 atoms, 200 k-points, 1,600-point k-mesh for the density of states): 20 s on 16 vCPUs (Intel Xeon).", "Together these used 31 vCPU-minutes."]}}